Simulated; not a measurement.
{"formula": "ZnS", "space_group": "P3m1", "property": "electric field gradients and quadrupole couplings", "method": {"name": "r²SCAN", "program": "dft", "known_error": "In our tests on 74 crystals, 83 quadrupole couplings of various elements lay typically 10% from the measured ones, and within 25% four times in five, though small ones can be far off."}, "notes": ["The gradients are for atoms at rest. Vzz is the tensor's principal value of largest size. A coupling is the size of eQVzz/h, for the isotope's tabulated quadrupole moment Q (Stone, IAEA, INDC(NDS)-0833, 2021). A site's number counts its element's sites in the structure's order.", "The remaining notes are on the crystal's structure and ground state.", "The gap in r²SCAN is typically 20 to 30% too narrow, by our tests."], "structure": {"cell": {"a": 3.81, "c": 74.71}, "sites": [["Zn", "1a", 0, 0, 0], ["Zn", "1a", 0, 0, 0.0834], ["Zn", "1a", 0, 0, 0.1668], ["Zn", "1a", 0, 0, 0.2918], ["Zn", "1a", 0, 0, 0.3752], ["Zn", "1a", 0, 0, 0.5001], ["Zn", "1a", 0, 0, 0.6251], ["Zn", "1a", 0, 0, 0.7501], ["Zn", "1a", 0, 0, 0.8751], ["Zn", "1b", "1/3", "2/3", 0.0417], ["Zn", "1b", "1/3", "2/3", 0.2085], ["Zn", "1b", "1/3", "2/3", 0.3335], ["Zn", "1b", "1/3", "2/3", 0.4585], ["Zn", "1b", "1/3", "2/3", 0.5834], ["Zn", "1b", "1/3", "2/3", 0.7083], ["Zn", "1b", "1/3", "2/3", 0.7918], ["Zn", "1b", "1/3", "2/3", 0.9167], ["Zn", "1c", "2/3", "1/3", 0.1251], ["Zn", "1c", "2/3", "1/3", 0.2501], ["Zn", "1c", "2/3", "1/3", 0.4168], ["Zn", "1c", "2/3", "1/3", 0.5418], ["Zn", "1c", "2/3", "1/3", 0.6667], ["Zn", "1c", "2/3", "1/3", 0.8334], ["Zn", "1c", "2/3", "1/3", 0.9584], ["S", "1a", 0, 0, 0.0522], ["S", "1a", 0, 0, 0.1356], ["S", "1a", 0, 0, 0.2605], ["S", "1a", 0, 0, 0.344], ["S", "1a", 0, 0, 0.4689], ["S", "1a", 0, 0, 0.5938], ["S", "1a", 0, 0, 0.7188], ["S", "1a", 0, 0, 0.8438], ["S", "1a", 0, 0, 0.9688], ["S", "1b", "1/3", "2/3", 0.0104], ["S", "1b", "1/3", "2/3", 0.1773], ["S", "1b", "1/3", "2/3", 0.3022], ["S", "1b", "1/3", "2/3", 0.4273], ["S", "1b", "1/3", "2/3", 0.5522], ["S", "1b", "1/3", "2/3", 0.6771], ["S", "1b", "1/3", "2/3", 0.7605], ["S", "1b", "1/3", "2/3", 0.8855], ["S", "1c", "2/3", "1/3", 0.0938], ["S", "1c", "2/3", "1/3", 0.2189], ["S", "1c", "2/3", "1/3", 0.3856], ["S", "1c", "2/3", "1/3", 0.5105], ["S", "1c", "2/3", "1/3", 0.6355], ["S", "1c", "2/3", "1/3", 0.8022], ["S", "1c", "2/3", "1/3", 0.9271]], "relaxed_in": "r²SCAN", "starting_structure": "a calculated one from the Materials Project"}, "values": {"sites": {"Zn1": {"Vzz_1e21_V_per_m2": 0.038, "asymmetry": 0.0, "Vzz_axis": "along c (towards a neighbouring S)", "isotope": "67Zn", "quadrupole_coupling_size_MHz": 0.111, "highest_NQR_line_MHz": 0.033}, "Zn2": {"Vzz_1e21_V_per_m2": 0.056, "asymmetry": 0.0, "Vzz_axis": "along c (towards a neighbouring S)", "isotope": "67Zn", "quadrupole_coupling_size_MHz": 0.165, "highest_NQR_line_MHz": 0.05}, "Zn3": {"Vzz_1e21_V_per_m2": 0.025, "asymmetry": 0.0, "Vzz_axis": "along c (towards a neighbouring S)", "isotope": "67Zn", "quadrupole_coupling_size_MHz": 0.075, "highest_NQR_line_MHz": 0.023}, "Zn4": {"Vzz_1e21_V_per_m2": 0.038, "asymmetry": 0.0, "Vzz_axis": "along c (towards a neighbouring S)", "isotope": "67Zn", "quadrupole_coupling_size_MHz": 0.113, "highest_NQR_line_MHz": 0.034}, "Zn5": {"Vzz_1e21_V_per_m2": 0.022, "asymmetry": 0.0, "Vzz_axis": "along c (towards a neighbouring S)", "isotope": "67Zn", "quadrupole_coupling_size_MHz": 0.065, "highest_NQR_line_MHz": 0.02}, "Zn6": {"Vzz_1e21_V_per_m2": 0.0}, "Zn7": {"Vzz_1e21_V_per_m2": 0.0}, "Zn8": {"Vzz_1e21_V_per_m2": -0.08, "asymmetry": 0.0, "Vzz_axis": "along c (towards a neighbouring S)", "isotope": "67Zn", "quadrupole_coupling_size_MHz": 0.236, "highest_NQR_line_MHz": 0.071}, "Zn9": {"Vzz_1e21_V_per_m2": 0.005, "asymmetry": 0.0, "Vzz_axis": "along c (towards a neighbouring S)", "isotope": "67Zn", "quadrupole_coupling_size_MHz": 0.016, "highest_NQR_line_MHz": 0.005}, "Zn10": {"Vzz_1e21_V_per_m2": -0.077, "asymmetry": 0.0, "Vzz_axis": "along c (towards a neighbouring S)", "isotope": "67Zn", "quadrupole_coupling_size_MHz": 0.228, "highest_NQR_line_MHz": 0.068}, "Zn11": {"Vzz_1e21_V_per_m2": 0.006, "asymmetry": 0.0, "Vzz_axis": "along c (towards a neighbouring S)", "isotope": "67Zn", "quadrupole_coupling_size_MHz": 0.017, "highest_NQR_line_MHz": 0.005}, "Zn12": {"Vzz_1e21_V_per_m2": -0.079, "asymmetry": 0.0, "Vzz_axis": "along c (towards a neighbouring S)", "isotope": "67Zn", "quadrupole_coupling_size_MHz": 0.234, "highest_NQR_line_MHz": 0.07}, "Zn13": {"Vzz_1e21_V_per_m2": 0.0}, "Zn14": {"Vzz_1e21_V_per_m2": 0.0}, "Zn15": {"Vzz_1e21_V_per_m2": 0.037, "asymmetry": 0.0, "Vzz_axis": "along c (towards a neighbouring S)", "isotope": "67Zn", "quadrupole_coupling_size_MHz": 0.108, "highest_NQR_line_MHz": 0.032}, "Zn16": {"Vzz_1e21_V_per_m2": 0.023, "asymmetry": 0.0, "Vzz_axis": "along c (towards a neighbouring S)", "isotope": "67Zn", "quadrupole_coupling_size_MHz": 0.068, "highest_NQR_line_MHz": 0.02}, "Zn17": {"Vzz_1e21_V_per_m2": 0.006, "asymmetry": 0.0, "Vzz_axis": "along c (towards a neighbouring S)", "isotope": "67Zn", "quadrupole_coupling_size_MHz": 0.018, "highest_NQR_line_MHz": 0.005}, "Zn18": {"Vzz_1e21_V_per_m2": -0.078, "asymmetry": 0.0, "Vzz_axis": "along c (towards a neighbouring S)", "isotope": "67Zn", "quadrupole_coupling_size_MHz": 0.229, "highest_NQR_line_MHz": 0.069}, "Zn19": {"Vzz_1e21_V_per_m2": 0.008, "asymmetry": 0.0, "Vzz_axis": "along c (towards a neighbouring S)", "isotope": "67Zn", "quadrupole_coupling_size_MHz": 0.022, "highest_NQR_line_MHz": 0.007}, "Zn20": {"Vzz_1e21_V_per_m2": 0.0}, "Zn21": {"Vzz_1e21_V_per_m2": 0.0}, "Zn22": {"Vzz_1e21_V_per_m2": 0.006, "asymmetry": 0.0, "Vzz_axis": "along c (towards a neighbouring S)", "isotope": "67Zn", "quadrupole_coupling_size_MHz": 0.017, "highest_NQR_line_MHz": 0.005}, "Zn23": {"Vzz_1e21_V_per_m2": 0.0}, "Zn24": {"Vzz_1e21_V_per_m2": 0.007, "asymmetry": 0.0, "Vzz_axis": "along c (towards a neighbouring S)", "isotope": "67Zn", "quadrupole_coupling_size_MHz": 0.021, "highest_NQR_line_MHz": 0.006}, "S1": {"Vzz_1e21_V_per_m2": 0.086, "asymmetry": 0.0, "isotope": "33S", "quadrupole_coupling_size_MHz": 0.145, "highest_NQR_line_MHz": 0.072}, "S2": {"Vzz_1e21_V_per_m2": 0.076, "asymmetry": 0.0, "isotope": "33S", "quadrupole_coupling_size_MHz": 0.127, "highest_NQR_line_MHz": 0.064}, "S3": {"Vzz_1e21_V_per_m2": 0.01, "asymmetry": 0.0, "isotope": "33S", "quadrupole_coupling_size_MHz": 0.016, "highest_NQR_line_MHz": 0.008}, "S4": {"Vzz_1e21_V_per_m2": 0.075, "asymmetry": 0.0, "isotope": "33S", "quadrupole_coupling_size_MHz": 0.126, "highest_NQR_line_MHz": 0.063}, "S5": {"Vzz_1e21_V_per_m2": 0.0}, "S6": {"Vzz_1e21_V_per_m2": 0.0}, "S7": {"Vzz_1e21_V_per_m2": 0.199, "asymmetry": 0.0, "isotope": "33S", "quadrupole_coupling_size_MHz": 0.333, "highest_NQR_line_MHz": 0.167}, "S8": {"Vzz_1e21_V_per_m2": 0.0}, "S9": {"Vzz_1e21_V_per_m2": 0.011, "asymmetry": 0.0, "isotope": "33S", "quadrupole_coupling_size_MHz": 0.018, "highest_NQR_line_MHz": 0.009}, "S10": {"Vzz_1e21_V_per_m2": 0.2, "asymmetry": 0.0, "isotope": "33S", "quadrupole_coupling_size_MHz": 0.335, "highest_NQR_line_MHz": 0.168}, "S11": {"Vzz_1e21_V_per_m2": 0.0}, "S12": {"Vzz_1e21_V_per_m2": 0.198, "asymmetry": 0.0, "isotope": "33S", "quadrupole_coupling_size_MHz": 0.332, "highest_NQR_line_MHz": 0.166}, "S13": {"Vzz_1e21_V_per_m2": 0.0}, "S14": {"Vzz_1e21_V_per_m2": 0.0}, "S15": {"Vzz_1e21_V_per_m2": 0.01, "asymmetry": 0.0, "isotope": "33S", "quadrupole_coupling_size_MHz": 0.017, "highest_NQR_line_MHz": 0.009}, "S16": {"Vzz_1e21_V_per_m2": 0.076, "asymmetry": 0.0, "isotope": "33S", "quadrupole_coupling_size_MHz": 0.127, "highest_NQR_line_MHz": 0.064}, "S17": {"Vzz_1e21_V_per_m2": 0.0}, "S18": {"Vzz_1e21_V_per_m2": 0.2, "asymmetry": 0.0, "isotope": "33S", "quadrupole_coupling_size_MHz": 0.335, "highest_NQR_line_MHz": 0.168}, "S19": {"Vzz_1e21_V_per_m2": 0.0}, "S20": {"Vzz_1e21_V_per_m2": 0.0}, "S21": {"Vzz_1e21_V_per_m2": 0.0}, "S22": {"Vzz_1e21_V_per_m2": 0.0}, "S23": {"Vzz_1e21_V_per_m2": 0.0}, "S24": {"Vzz_1e21_V_per_m2": 0.0}}}, "ground_state": {"method": "r²SCAN", "program": "dft", "energy_above_hull_meV_per_atom": 0, "magnetic_order": "none"}, "notes_on_the_results": {"notes": ["At Zn6, Zn7, Zn13, Zn14, Zn20, Zn21, Zn23, S5, S6, S8, S11, S13, S14, S17, S19, S20, S21, S22, S23 and S24, Vzz is under 0.005 in size, and is counted as zero."]}, "run_times": {"this_property": ["r²SCAN single point with electric field gradients (48 atoms, 100 k-points): 59 s on 16 vCPUs (Intel Xeon)."]}}